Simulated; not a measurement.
{"step": "Ti(N(CH3)2)2Cl2* + Al(CH3)2* → Ti(N(CH3)2)2Cl* + Al(CH3)2Cl*", "face": "γ-TiAl(110)", "about": "Part of a network of reactions for the thermal atomic layer deposition of TiAl on itself. The slab was cut from the crystal at rev-vdW-DF2's lattice (a = 2.808, c = 4.064 Å), and is 8.4 Å thick, with its lowest 57% of atoms held and Al outermost. Its indices are those of the usual four-atom cell, whose a is √2 times that one. In rev-vdW-DF2 it had the lowest surface energy, by only 1 to 3%, of 8 endings of 5 low-index faces that aren't polar, each in its smallest cell, at chemical potentials midway between those of the film's equilibria with its two neighbouring solids. In rev-vdW-DF2's tests of this slab with Cl, CO and an adatom, a finer k-mesh than the energies' moved an energy of adsorption by up to 0.02 eV (1.3%), a wider cell (where the site was the same) by 0.02 eV (1.4%), and more held layers by 0.09 eV (6.0%), where the percentages are of those energies' mean size. The film is taken to be this form of the crystal, though it may grow in another, or be amorphous. The clean slab has no moment in rev-vdW-DF2, but r²SCAN+rVV10 has a magnetic state that is 5 meV an atom lower, which isn't used.", "method": "Plane-wave PAW DFT in our DFT code. rev-vdW-DF2 made the structures and vibrations, from starts that learned potentials proposed, and r²SCAN+rVV10, optB88-vdW and RPBE are single points on those structures. optB88-vdW is close kin to rev-vdW-DF2, so their agreement shows little, and RPBE has no dispersion, so it binds large fragments too weakly. A star marks what is adsorbed. Each fragment is alone in its cell on a clean face, where a film that grows is crowded and rough. Energies are electronic, with no zero-point energy unless they say so. The slab is Al64Ti48, with its lowest 64 atoms held, in a cell of 1.83 nm² by 25 Å, with a dipole correction. Its k-mesh is 2×2 shifted for structures and 2×2 shifted for energies, which are extrapolated from a Gaussian smearing of 0.2 eV. Each energy had a search for lower electronic states. rev-vdW-DF2's also tested for a magnet, and the other methods have spin only where it found one. Wavenumbers are with the slab held still, so by the reduced mass the stretch of a bond to one of its atoms is too low, by up to about half where that atom is much the lighter. Reactants and products are each at their lowest found, and apart, from runs that aren't among those timed here. For a metal complex that any cycle doses, a whole silane, H2, O2, O3 and N2O, that is only among the forms in which it lands from the gas. Atoms count as bonded within 1.22 times the sum of their covalent radii plus 0.1 Å, and hollows of different stacking aren't told apart.", "search": "The learned potential PET-MAD began 18 scans and 40 guesses with the bonds half made, and refined the lowest, which it also tried at 24 other places. Another learned potential climbed from 32 copies of the lowest tops. DFT tried 3 of the lowest paths, and a lower one may exist. Moves between sites and conformers are taken to be faster than the step. One calculator jumped between all these structures, which is the likely cause of any warning on its trajectory's energy.", "known_errors": ["Against 15 barriers of small molecules on Ru, Rh, Ir and NiAl, derived from measurements (three are those of functionals that match molecular beams, one of them RPBE), the mean absolute error was 0.41 eV (46% of the mean size) in rev-vdW-DF2, 0.50 (55%) in r²SCAN+rVV10, 0.35 (39%) in optB88-vdW and 0.16 (18%) in RPBE. On average rev-vdW-DF2 put the 7 from the gas 0.56 eV (77%) too low, the 5 splittings on the surface 0.29 eV (31%) too low and the 3 recombinations 0.28 eV (22%) too high. In rev-vdW-DF2, 29 differences between them of over 0.2 eV (0.87 on average) were 58% off, and 86% had the right sign. So rev-vdW-DF2 missed our pass mark (0.2 eV and 25%, with differences under 50% off and 85% right in sign). RPBE met it. Trends between faces are barely tested. No measured case had a halogen, a precursor or a large ligand, or was on Mo or a silicide.", "In all 26 whole reactions that were checked against tabulated enthalpies (of metal halides, carbonyls and RuO₄), all four methods put the way from the gaseous precursor to the film too far uphill, by a mean 1.6 to 1.9 eV a molecule (47% to 57% of the mean size). Their spread doesn't show this error, and how it's shared among the steps is unknown.", "A random 162 steps were searched again on PET-MAD alone, about three times as hard and from another seed. In rev-vdW-DF2 its top was over 0.1 eV lower (about 14% of a typical barrier) in 24, and that much higher in 11. Only 10 of the lower ones were converged saddles that lead to the products, and those were at most 0.5 eV lower.", "As a test of the program alone, VASP made r²SCAN+rVV10 single points on the same structures for 1099 steps of smaller fragments without spin. Its barriers differed from our DFT code's by a mean 0.004 eV (0.6% of their mean size), and by at most 0.03."], "outcome": "The top is a saddle that was converged on DFT's forces, with a negative curvature along its mode. DFT relaxations from its two sides gave the structures before and after it. Those could stop at 0.05 eV/Å, so either may be a shelf and no true minimum.", "top_above_the_reactants_eV": {"r²SCAN+rVV10": 0.47, "optB88-vdW": 0.54, "RPBE": 0.71}, "reaction_energy_eV": {"rev-vdW-DF2": -0.12, "r²SCAN+rVV10": -0.2, "optB88-vdW": -0.11, "RPBE": -0.34, "range": "0.23 eV, 119% of their mean size (0.09 eV without RPBE)", "signs": "agree"}, "rates": {"about": "By transition-state theory, at kT/h over the highest in free energy of the top and the two sides, with no tunnelling, diffusion or count of equivalent paths. Where two fragments meet, a constant is per site, and is to be multiplied by both coverages. The adsorbate's atoms vibrate harmonically on a rigid slab, with imaginary modes and those under 50 cm⁻¹ raised to that, which understates the entropy of what is loosely bound.", "°C": [200, 300, 400], "forward": {"rev-vdW-DF2_zero_point_change_to_the_top_eV": 0.0, "rev-vdW-DF2_prefactor_over_the_top_at_300_°C_per_s": "4.4e+11", "log10_rate_constant_per_s": {"rev-vdW-DF2": [6.1, 7.1, 7.7], "r²SCAN+rVV10": [6.6, 7.5, 8.1], "optB88-vdW": [5.9, 6.9, 7.6], "RPBE": [4.0, 5.4, 6.3], "range": [2.6, 2.1, 1.8], "range_without_RPBE": [0.7, 0.6, 0.5]}}, "backward": {"rev-vdW-DF2_zero_point_change_to_the_top_eV": 0.04, "rev-vdW-DF2_prefactor_over_the_top_at_300_°C_per_s": "1.4e+11", "log10_rate_constant_per_s": {"rev-vdW-DF2": [3.9, 5.2, 6.0], "r²SCAN+rVV10": [3.6, 4.9, 5.8], "optB88-vdW": [3.8, 5.1, 6.0], "RPBE": [-0.4, 1.6, 3.0], "range": [4.3, 3.6, 3.0], "range_without_RPBE": [0.3, 0.3, 0.2]}}}, "in_rev-vdW-DF2": {"apart": {"Ti(N(CH3)2)2Cl2*": "Ti to 4 Al and 1 Ti; N to 1 Al (×2); Cl to 1 Al (×2)", "Al(CH3)2*": "Al to 4 Al and 1 Ti", "Al(CH3)2Cl*": "Al to 4 Al and 1 Ti; C to 1 Al; Cl to 1 Al", "Ti(N(CH3)2)2Cl*": "Ti to 4 Al and 1 Ti; N to 1 Al (×2)"}, "along_the_path": {"before": {"eV_against_the_top_on_the_structures_mesh": -0.11, "parting_Ti1–Cl20_Å": 2.49, "forming_Cl20–Al22_Å": 3.26, "bonded": "Ti to 4 Al and 1 Ti; N to 1 Al (×2); Cl to 1 Al (×2); Al to 3 Al and 1 Ti; C to 1 Al"}, "top": {"eV_against_the_top_on_the_structures_mesh": 0.0, "parting_Ti1–Cl20_Å": 3.04, "forming_Cl20–Al22_Å": 2.57, "bonded": "Ti to 4 Al and 1 Ti; N to 1 Al (×2); Cl to 1 Al (×2); Al to 3 Al and 1 Ti; C to 1 Al"}, "after": {"eV_against_the_top_on_the_structures_mesh": -0.19, "parting_Ti1–Cl20_Å": 3.97, "forming_Cl20–Al22_Å": 2.3, "bonded": "Ti to 3 Al and 1 Ti; N to 1 Al (×2); Cl to 1 Al (×2); Al to 3 Al and 1 Ti; C to 1 Al"}}, "at_the_top": {"bonds_to_the_slab_Å": {"Ti1–Al(s)": [2.74, 2.8, 3.04, 3.15], "Ti1–Ti(s)": [2.81], "N6–Al(s)": [2.02], "N15–Al(s)": [2.0], "Cl20–Al(s)": [2.4], "Cl21–Al(s)": [2.41], "Al22–Al(s)": [2.57, 2.89, 3.0], "Al22–Ti(s)": [2.79], "C27–Al(s)": [2.26]}, "own_bonds_Å": {"Ti1–N6": 2.17, "C2–N6": 1.48, "N6–C7": 1.48, "Ti1–N15": 2.17, "C11–N15": 1.48, "N15–C16": 1.48, "Ti1–Cl21": 2.45, "Cl20–Al22": 2.57, "Al22–C23": 1.98, "Al22–C27": 2.19}, "bader_charge_e": -2.21, "bader_charges_e": {"Ti1": 1.22, "C2": 0.31, "N6": -1.35, "C7": 0.28, "C11": 0.28, "N15": -1.34, "C16": 0.3, "Cl20": -0.85, "Cl21": -0.77, "Al22": 1.27, "C23": -0.69, "C27": -0.86}, "work_function_eV": {"clean": 4.27, "with_it": 3.95}, "d_band_centre_of_the_bonded_atoms_when_clean_eV": 1.13, "largest_move_of_a_slab_atom_Å": 0.24, "wavenumbers_cm-1": "66i 63 71 83 86 92 114 117 127 135 146 159 162 171 177 182 195 201 206 211 214 221 231 249 258 268 283 289 297 320 326 370 377 379 406 530 542 568 604 630 650 665 884 890 1008 1013 1062 1067 1087 1091 1111 1117 1170 1179 1190 1194 1377 1380 1384 1385 1392 1398 1402 1406 1414 1418 1426 1432 1434 1443 1457 1476 2835 2835 2897 2903 2906 2912 2924 2927 2946 2953 2959 2983 2995 2998 3027 3034 3048 3073", "structure_Å": "Ti1 0.00 0.00 1.65; C2 2.82 0.92 3.10; H3 3.86 0.57 3.22; H4 2.87 1.93 2.70; H5 2.35 0.93 4.10; N6 2.10 0.00 2.17; C7 2.55 -1.35 2.53; H8 2.22 -1.63 3.55; H9 2.17 -2.10 1.82; H10 3.66 -1.41 2.51; C11 -1.72 2.42 2.59; H12 -2.50 1.92 2.01; H13 -1.88 3.52 2.53; H14 -1.83 2.13 3.65; N15 -0.36 2.09 2.11; C16 0.56 2.99 2.83; H17 0.13 4.01 2.84; H18 0.71 2.68 3.88; H19 1.52 3.07 2.32; Cl20 -0.24 -2.91 2.48; Cl21 -2.23 -0.58 2.47; Al22 0.34 -5.22 1.51; C23 -0.41 -6.23 3.04; H24 -1.51 -6.19 3.05; H25 -0.05 -5.80 4.00; H26 -0.12 -7.29 3.02; C27 2.35 -4.87 2.29; H28 1.90 -4.47 3.21; H29 3.28 -4.28 2.18; H30 2.68 -5.91 2.48; Ti(s) -0.02 -0.24 -1.15; Al(s) -2.39 -1.10 0.13; Al(s) -0.04 2.29 0.14; Al(s) -0.11 -2.74 0.09; Al(s) 2.36 0.50 0.22; Ti(s) -0.11 -5.17 -1.24; Al(s) -0.23 -7.72 -0.05; Al(s) 2.31 -4.35 0.10"}}, "notes": ["Whatever has over nine atoms other than H is in a wider cell than the rest. Each energy is taken against its own cell's clean slab."], "run_times": ["a search for a fragment's poses with the learned potential PET-MAD (133 atoms): 1,785 s on 16 vCPUs (AMD EPYC).", "a search for a step's saddles with the learned potential PET-MAD (142 atoms): 2,881 s on 16 vCPUs (AMD EPYC).", "rev-vdW-DF2 search for a saddle and its ends in our DFT code, with the learned potential PET-MAD choosing the steps (142 atoms): 1,905 s on 16 vCPUs (AMD EPYC).", "rev-vdW-DF2 relaxation of a slab in our DFT code (112 atoms): 58 s on 16 vCPUs (AMD EPYC).", "rev-vdW-DF2 single point on a slab in our DFT code, with a search for lower electronic states, 3 runs (112 to 142 atoms): 33 to 1,276 s each on 16 vCPUs (AMD EPYC, Intel Xeon).", "r²SCAN+rVV10 single point on a slab in our DFT code, with a search for lower electronic states, 2 runs (112 to 142 atoms): 116 to 262 s each on 16 vCPUs (AMD EPYC, Intel Xeon).", "optB88-vdW single point on a slab in our DFT code, with a search for lower electronic states, 2 runs (112 to 142 atoms): 92 to 99 s each on 16 vCPUs (Intel Xeon).", "RPBE single point on a slab in our DFT code, with a search for lower electronic states, 2 runs (112 to 142 atoms): 26 to 47 s each on 16 vCPUs (AMD EPYC, Intel Xeon).", "searches for saddles and their ends with a learned potential, and not DFT (142 atoms): 21 s on one shared H100.", "rev-vdW-DF2 force constants of an adsorbate by finite differences in our DFT code, 5 runs (142 atoms): 826 to 3,271 s each on 16 vCPUs (AMD EPYC, Intel Xeon)."]}